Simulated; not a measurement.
{"formula": "Zr3Rh2IrAl3", "space_group": "P-62m", "property": "orbital make-up of the electronic states", "method": {"name": "r²SCAN, with Löwdin's projections of the states", "program": "our DFT code", "known_error": "In our tests on 61 crystals, our DFT code and VASP agreed within 0.05 eV on a centre and 1 point on a share nine times in ten, but another choice of orbitals often changes a share by 10 to 60% of itself, and typically moves a centre by 0.1 eV, or by 0.3 for an early metal's d and 0.7 for a metal's p."}, "notes": ["Our DFT code projects the states on free atoms' orbitals, made orthogonal by Löwdin's method, and our own script averages over energy, so counts and shares are approximate.", "A shell's centre is the mean energy of the middle 80% of its filled states, over all its element's atoms, and its marks are the means around their 10% and 90% points. Its count includes its share of the bonds, so a formally empty shell has one too.", "Energies are from the Fermi level, and states are counted down to −12 eV, or −17 for Zr 4d and Al 3p. A shell may have gaps between its marks, so its centre is a mean and needn't be a level. Weight in a distant band can pull a mark far out, and the centre too.", "Densities of states are of both spins, and are converged to about 5%, except beside narrow peaks and in dips. Those at the Fermi level are averaged over about 0.1 eV, so beside a steep edge they take in its tail.", "The rest of the states lies in shells that aren't named, such as most elements' outer s, or in no orbital, as between the atoms. Most metals' empty p shells aren't projected on, so their neighbours' counts and shares take in part of that weight.", "These states are calculated without spin–orbit coupling, which would split Ir 5d."], "values": {"filled_shells": {"Zr 4d": {"electrons_per_atom": 2.9, "centre_eV": -2.48, "lower_mark_eV": -5.1, "upper_mark_eV": -0.4}, "Rh 4d": {"electrons_per_atom": 8.3, "centre_eV": -3.07, "lower_mark_eV": -4.2, "upper_mark_eV": -1.6}, "Ir 5d": {"electrons_per_atom": 8.1, "centre_eV": -3.25, "lower_mark_eV": -5.2, "upper_mark_eV": -1.4}, "Al 3p": {"electrons_per_atom": 2.2, "centre_eV": -3.14, "lower_mark_eV": -6.2, "upper_mark_eV": -0.4}}, "states_at_the_fermi_level_per_eV_per_atom": 0.61, "mean_states_per_eV_per_atom_in_ranges_from_the_fermi_level": {"−1.5 to 0 eV": 0.59, "−0.3 to 0 eV": 0.62, "0 to 0.3 eV": 0.6, "0 to 1.5 eV": 0.58}, "shares_at_the_fermi_level_percent": {"Zr 4d": 40, "Al 3p": 27, "Rh 4d": 14, "Ir 5d": 8, "the rest": 11}, "states_at_the_fermi_level_per_eV_per_atom_of_its_element": {"Zr 4d": 0.72, "Rh 4d": 0.38, "Ir 5d": 0.46, "Al 3p": 0.49}}, "structure": {"cell": {"a": 7.046, "c": 3.612}, "sites": [["Zr", "3f", 0.4069, 0, 0], ["Rh", "2d", "1/3", "2/3", 0.5], ["Ir", "1a", 0, 0, 0], ["Al", "3g", 0.7463, 0, 0.5]], "relaxed_in": "r²SCAN", "starting_structure": "a calculated one from the Open Quantum Materials Database"}, "ground_state": {"method": "r²SCAN", "program": "our DFT code", "energy_above_hull_meV_per_atom": 28, "magnetic_order": "none"}, "notes_on_the_results": {"notes": ["Within 1.5 eV of the Fermi level the density of states, per eV and atom and averaged over about 0.1 eV, is highest (1.35) at the upper end of that range. Within 1.5 eV of the Fermi level it is lowest (0.34) at +0.80 eV."]}, "run_times": {"this_property": ["Our DFT code, r²SCAN single point with density of states (9 atoms, 360 k-points, 2,178-point k-mesh for the density of states): 19 s on 16 vCPUs (AMD EPYC)."]}}